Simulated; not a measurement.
{"formula": "LiZrNiGa", "space_group": "F-43m", "property": "orbital make-up of the electronic states", "method": {"name": "r²SCAN, with Löwdin's projections of the states", "program": "our DFT code", "known_error": "In our tests on 61 crystals, our DFT code and VASP agreed within 0.05 eV on a centre and 1 point on a share nine times in ten, but another choice of orbitals often changes a share by 10 to 60% of itself, and typically moves a centre by 0.1 eV, or by 0.3 for an early metal's d and 0.7 for a metal's p."}, "notes": ["Our DFT code projects the states on free atoms' orbitals, made orthogonal by Löwdin's method, and our own script averages over energy, so counts and shares are approximate.", "A shell's centre is the mean energy of the middle 80% of its filled states, over all its element's atoms, and its marks are the means around their 10% and 90% points. Its count includes its share of the bonds, so a formally empty shell has one too.", "Energies are from the valence-band top, and states are counted down to −12 eV, or −17 for Zr 4d, Ga 4s and Ga 4p. A shell may have gaps between its marks, so its centre is a mean and needn't be a level. Weight in a distant band can pull a mark far out, and the centre too.", "The shares of the highest filled and the lowest empty state are means over any states that are degenerate with them. Those within 0.3 eV can differ, since a flatter band nearby can outweigh that state.", "The rest of the states lies in shells that aren't named, such as most elements' outer s, or in no orbital, as between the atoms. Most metals' empty p shells aren't projected on, so their neighbours' counts and shares take in part of that weight.", "The remaining notes are on the crystal's structure and ground state.", "In an intermetallic compound, boride, carbide or silicide of a transition metal, the gap in r²SCAN can be too wide as well as too narrow."], "values": {"filled_shells": {"Zr 4d": {"electrons_per_atom": 3.3, "centre_eV": -1.59, "lower_mark_eV": -4.6, "upper_mark_eV": -0.2}, "Ni 3d": {"electrons_per_atom": 8.8, "centre_eV": -1.72, "lower_mark_eV": -2.6, "upper_mark_eV": -0.8}, "Ga 4s": {"electrons_per_atom": 1.2, "centre_eV": -6.45, "lower_mark_eV": -7.5, "upper_mark_eV": -3.4}, "Ga 4p": {"electrons_per_atom": 2.9, "centre_eV": -1.95, "lower_mark_eV": -3.8, "upper_mark_eV": -0.2}}, "shares_within_0.3_eV_of_the_valence_band_top_percent": {"Zr 4d": 40, "Ga 4p": 27, "Ni 3d": 26, "the rest": 6}, "shares_within_0.3_eV_of_the_conduction_band_bottom_percent": {"Zr 4d": 42, "Ni 3d": 37, "Ga 4p": 13, "Ga 4s": 1, "the rest": 7}, "shares_of_the_highest_filled_state_percent": {"Zr 4d": 79, "Ga 4p": 12, "Ni 3d": 3, "the rest": 6}, "shares_of_the_lowest_empty_state_percent": {"Ni 3d": 43, "Zr 4d": 38, "Ga 4p": 12, "the rest": 7}}, "structure": {"cell": {"a": 6.077}, "sites": [["Li", "4a", 0, 0, 0], ["Zr", "4c", 0.25, 0.25, 0.25], ["Ni", "4b", 0.5, 0.5, 0.5], ["Ga", "4d", 0.75, 0.75, 0.75]], "relaxed_in": "r²SCAN", "starting_structure": "a calculated one from the Alexandria database"}, "ground_state": {"method": "r²SCAN", "program": "our DFT code", "energy_above_hull_meV_per_atom": 0, "magnetic_order": "none"}, "run_times": {"this_property": ["Our DFT code, r²SCAN single point with density of states (4 atoms, 7×7×7 k-mesh, 16×16×16 k-mesh for the density of states): 13 s on 4 vCPUs (Intel Xeon)."]}}